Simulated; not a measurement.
{"formula": "ScAg4Sn", "space_group": "P6/mmm", "property": "orbital make-up of the electronic states", "method": {"name": "r²SCAN, with Löwdin's projections of the states", "program": "our DFT code", "known_error": "In our tests on 61 crystals, our DFT code and VASP agreed within 0.05 eV on a centre and 1 point on a share nine times in ten, but another choice of orbitals often changes a share by 10 to 60% of itself, and typically moves a centre by 0.1 eV, or by 0.3 for an early metal's d and 0.7 for a metal's p."}, "notes": ["Our DFT code projects the states on free atoms' orbitals, made orthogonal by Löwdin's method, and our own script averages over energy, so counts and shares are approximate.", "A shell's centre is the mean energy of the middle 80% of its filled states, over all its element's atoms, and its marks are the means around their 10% and 90% points. Its count includes its share of the bonds, so a formally empty shell has one too.", "Energies are from the Fermi level, and states are counted down to −12 eV, or −17 for Sc 3d, Sn 5s and Sn 5p. A shell may have gaps between its marks, so its centre is a mean and needn't be a level. Weight in a distant band can pull a mark far out, and the centre too.", "Densities of states are of both spins, and are converged to about 5%, except beside narrow peaks and in dips. Those at the Fermi level are averaged over about 0.1 eV, so beside a steep edge they take in its tail.", "The rest of the states lies in shells that aren't named, such as most elements' outer s, or in no orbital, as between the atoms. Most metals' empty p shells aren't projected on, so their neighbours' counts and shares take in part of that weight.", "The d shell of Sc is wide enough to take in part of the neighbours' states, so its weight in the filled states and at the Fermi level can be too high.", "These states are calculated without spin–orbit coupling, which would split Sn 5p."], "values": {"filled_shells": {"Sc 3d": {"electrons_per_atom": 1.9, "centre_eV": -1.75, "lower_mark_eV": -5.6, "upper_mark_eV": -0.2}, "Ag 4d": {"electrons_per_atom": 9.8, "centre_eV": -4.91, "lower_mark_eV": -5.9, "upper_mark_eV": -3.7}, "Sn 5s": {"electrons_per_atom": 1.6, "centre_eV": -7.34, "lower_mark_eV": -8.9, "upper_mark_eV": -2.4}, "Sn 5p": {"electrons_per_atom": 3.3, "centre_eV": -2.76, "lower_mark_eV": -6.0, "upper_mark_eV": -0.5}}, "states_at_the_fermi_level_per_eV_per_atom": 0.33, "mean_states_per_eV_per_atom_in_ranges_from_the_fermi_level": {"−1.5 to 0 eV": 0.45, "−0.3 to 0 eV": 0.48, "0 to 0.3 eV": 0.23, "0 to 1.5 eV": 0.43}, "shares_at_the_fermi_level_percent": {"Sc 3d": 46, "Sn 5p": 16, "Ag 4d": 10, "Sn 5s": 1, "the rest": 27}, "states_at_the_fermi_level_per_eV_per_atom_of_its_element": {"Sc 3d": 0.89, "Ag 4d": 0.049, "Sn 5s": 0.028, "Sn 5p": 0.31}}, "structure": {"cell": {"a": 4.792, "c": 5.844}, "sites": [["Sc", "1a", 0, 0, 0], ["Ag", "4h", "1/3", "2/3", 0.2429], ["Sn", "1b", 0, 0, 0.5]], "relaxed_in": "r²SCAN", "starting_structure": "a calculated one from the Alexandria database"}, "ground_state": {"method": "r²SCAN", "program": "our DFT code", "energy_above_hull_meV_per_atom": 105, "magnetic_order": "none"}, "notes_on_the_results": {"notes": ["Within 1.5 eV of the Fermi level the density of states, per eV and atom and averaged over about 0.1 eV, is highest (0.73) at +1.05 eV. Within 1.5 eV of the Fermi level it is lowest (0.22) at +0.20 eV."]}, "run_times": {"this_property": ["Our DFT code, r²SCAN single point with density of states (6 atoms, 486 k-points, 2,816-point k-mesh for the density of states): 28 s on 4 vCPUs (AMD EPYC)."]}}